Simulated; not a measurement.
{"formula": "PdPt12Sn3", "space_group": "P4/mmm", "property": "optical response and colour of a metal", "method": {"name": "r²SCAN", "program": "dft", "known_error": "In our tests on 21 metals, its reflectance near 633 nm missed the measured one by 4 percentage points in the median, but by 19 to 28 in copper, TiN and AuAl₂, and in an earlier test by 38 in VN."}, "notes": ["The spectrum is that of independent particles, without local fields or spin–orbit coupling. The free electrons' damping isn't calculated, but taken as 0.1 eV. The transitions between bands are smeared by 0.1 eV, and their lifetimes, which would smooth peaks and dips, are left out.", "A reflectance is a flat surface's at normal incidence, and the colour is that of its mirror reflection in daylight. They and ε are means over polarisations. The film is free-standing and has that mean ε, and the sunlight is AM1.5G. The sphere is far smaller than the wavelength, and a value for a range is a mean over photon energy.", "The lowest plasmon is taken as the first energy at which ε₁ rises through zero with an ε₂ under 2, or under 5 if that zero is sharp. The strongest peak of energy loss can lie far higher. Over 8 eV ε₁ often grazes zero, so the plasmon can be many eV wide, and another zero could have counted. Its energy hasn't been tested against measurement."], "structure": {"cell": {"a": 3.997, "c": 16.041}, "sites": [["Pd", "1a", 0, 0, 0], ["Pt", "1c", 0.5, 0.5, 0], ["Pt", "1d", 0.5, 0.5, 0.5], ["Pt", "2h", 0.5, 0.5, 0.2494], ["Pt", "4i", 0, 0.5, 0.1222], ["Pt", "4i", 0, 0.5, 0.3735], ["Sn", "1b", 0, 0, 0.5], ["Sn", "2g", 0, 0, 0.243]], "relaxed_in": "r²SCAN", "starting_structure": "a calculated one from the Alexandria database"}, "values": {"unscreened_plasma_energy_of_free_electrons_eV": 3.15, "least_unscreened_plasma_energy_over_polarisations_eV": 1.98, "polarisation_of_plasmon_and_onset": "across c", "lowest_plasmon_eV": 23.1, "interband_onset_eV": null, "reflectance_percent": {"450 nm": 59, "550 nm": 60, "633 nm": 60, "650 nm": 60}, "permittivity_at_633_nm": {"ε1": -1.8, "ε2": 27}, "interband_ε2": {"0.5 eV": 75, "0.75 eV": 43, "1 eV": 40, "1.25 eV": 45, "1.5 eV": 44, "2 eV": 27, "3 eV": 17, "5 eV": 6.8}, "plasmonic_quality_−ε1/ε2_at_633_nm": 0.07, "colour_CIELAB": {"L*": 82, "a*": -1, "b*": 1, "C*": 1}, "sunlight_absorbed_by_an_opaque_piece_percent": 38, "daylight_through_a_10_nm_film_percent": 16, "width_of_hyperbolic_range_eV": 0.0, "absorption_of_a_small_sphere_in_water_um2_per_um3": {"400 to 700 nm": 12, "700 to 1350 nm": 3.5}, "mean_interband_ε2_from_800_to_2500_nm": 46}, "ground_state": {"method": "r²SCAN", "program": "dft", "energy_above_hull_meV_per_atom": 28, "magnetic_order": "none"}, "notes_on_the_results": {"notes": ["The free electrons' plasma energy is 3.15 eV (3.6 across c and 2.0 along c). The plasmon is given for light polarised across c, where the crystal conducts best. That polarisation's ε₁ first rises through zero at 0.93 eV, but with an ε₂ of 36 that is too damped to count as a plasmon. The lowest zero that is sharp, or has little loss, is the plasmon at 23.10 eV.", "For light polarised across c, the ε₂ of the transitions between bands is already over 1 at 0.3 eV, the lowest energy that is looked at, so no onset is given. A clear window, in which it stays under 1 just above the plasmon, is looked for only where the plasmon lies under 5 eV.", "At 633 nm, by axis, ε is 1.0 + 26i across c and −7.5 + 29i along c. Depending on the polarisation, it reflects 57% across c and 64% along c, a contrast of 7 points.", "The absorption of a small sphere of it in water has no strong, clear peak between 0.5 and 5 eV, but rises to 64 μm² per μm³ by 5 eV. The sphere's plasmon needs ε₁ near −3.5 and a small ε₂.", "From 0.45 eV to 0.93 eV, ε₁ is negative for one polarisation and positive for another, and that is the widest of several such stretches. But to count as hyperbolic it has to be larger in size than ε₂ in both, and no such range is 0.05 eV wide. Within that stretch it comes nearest at 0.64 eV, where ε is −29 + 65i across c and 21 + 45i along c."]}, "run_times": {"this_property": ["r²SCAN single point with independent-particle optics (16 atoms, 256 k-points, 128-point k-mesh for the optics, 282 bands, k·p interpolation between the k-points): 5.6 min on 4 vCPUs (Intel Xeon)."]}}